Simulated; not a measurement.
{"title": "On fluorinated bixbyite In₂O₃(111), with 3.4 F per nm², one In atom takes 1 Cl in exchange for the surface's halide", "sort": "ligand exchange", "process": "A model of a step in thermal atomic layer etching. Materials and reagents are varied systematically, so this pair needn't be a known or workable etch.", "surface": "fluorinated bixbyite In₂O₃(111), with 3.4 F per nm². The reacting atom is one of the top In atoms, chosen for its bonds to F. It starts with 3 O and 3 F as neighbours, of which no F is terminal.", "notation": "Each energy is that of its equation's right side less the left, so it's negative where energy is released. What isn't in square brackets is a gas.", "series": [{"series": "On fluorides and fluorinated surfaces, a metal atom takes 1 Cl in exchange for the surface's halide", "what_changes": "the surface", "here": "fluorinated bixbyite In₂O₃(111), with 3.4 F per nm²"}, {"series": "On fluorinated bixbyite In₂O₃(111), with 3.4 F per nm², one In atom takes 1 of an anionic ligand in exchange for the surface's halide", "what_changes": "the ligand", "here": "Cl"}, {"series": "On fluorinated bixbyite In₂O₃(111), with 3.4 F per nm², one In atom takes one Cl after another", "what_changes": "their number", "here": 1}], "method": {"slab": "The slab was cut from the bulk crystal, with 3 trilayers, of which the lowest is held. Some of the top layer's O were each exchanged for two F, at places that were sought with the learned potential PET-MAD and ranked in r²SCAN+rVV10. Its back has the same ending, which is held too. For this record DFT relaxed all but the 43 held atoms of the slab's 126 (In₄₈O₆₆F₁₂), in a periodic cell of 14.32 by 14.32 Å at 120° (1.78 nm²) that is 27.5 Å high.", "dft": "Plane-wave PAW DFT in our DFT code, with a cutoff of 570 eV (around which the plane waves fade out), a 2×2 mesh of k-points shifted from Γ by 0.5 and 0.5 of a step, Gaussian smearing of 0.02 eV and a dipole correction. Each gas is one molecule in a box, at the same cutoff. Structures were converged on r²SCAN+rVV10's own forces, to 0.03 eV/Å unless a doubt says otherwise, by our optimiser, in which a learned potential only chooses the next point. Each energy is then a single point with a search for lower electronic states, magnetic ones included. The values in HSE06-D3(BJ), rev-vdW-DF2, RPBE and ωB97M-V are such single points on r²SCAN+rVV10's structures, and not those methods' own minima or saddles. RPBE has no dispersion term, so can put a state that dispersion binds, as it does a large adsorbed molecule, far too high.", "search": "Each changed surface was searched with the potential PET-MAD-S 1.6, learned from r²SCAN without spin, with D3(BJ) added, in 144 to 576 relaxations from random starts, short hot dynamics, ligands placed anew and hops of anions. Only forms in which every ligand is whole and bonded to the reacting atom, and no other metal atom has moved by over 1.6 Å, were counted. Those counts include a deeper search, from new starts and with more moves of anions, for the surface without its In atom and 3 F. The vacancy was also searched without the limit on moves, which gained 0.1 eV at most. Molecules' shapes and spins were searched with the learned potential OrbMol-v2. DFT relaxed the lowest one or few of each, and its own lowest is given. A lower form may exist."}, "known_errors": ["This sort missed our check against the temperatures at which chlorosilanes and TiCl₄ begin to etch fluoride powders, which tests only an order. Over 17 cases, the energy of an atom's whole removal from one flat face in r²SCAN+rVV10 put 28 of 38 like pairs (74%) in the measured order, where the mark was 75% and chance gives 50%. Those cases rest on seven slabs, and no other ligand or sort of surface was tested.", "A search with twice the effort and another seed led DFT to a form of one of the changed surfaces over 0.1 eV lower in 11 of 46 repeated cases (by up to 1.33 eV). Those repeats were made without any deeper search. On halides, slabs with 1.5 to 2.1 times the atoms changed 12 cases' energies by 0.076 eV on average (2.1% of their mean size), and by at most 0.22. VASP, on the same structures and where it found the same total moments, changed 26 cases' energies by 0.035 eV on average (1.3% of their mean size), and by at most 0.18. A finer k-mesh changed 24 cases' energies by 0.007 eV on average (0.2% of their mean size), and by at most 0.08.", "With two or more ligands on the atom, one search alone can miss a far lower form. ", "Molecules and crystals passed our check of the changes between like cases, against measured or tabulated enthalpies, which include the vibrations that these energies lack. r²SCAN+rVV10's mean errors, with their shares of the enthalpies' mean size, were 0.17 eV (5%) for 19 sublimations of halides, 0.10 eV (9%) for 13 gaseous dimers and adducts, 0.31 eV (33%) for 9 gas reactions that each exchange two to four F for Cl (half of it from InF₃ alone) and 0.33 eV (35%) for 4 reactions that form gaseous acetylacetonates. In the first two groups its values mostly lie above the enthalpies. On r²SCAN+rVV10's structures the four shares were 4, 8, 50 and 52% in HSE06-D3(BJ); 11, 10, 39 and 46% in rev-vdW-DF2; 43, 42, 41 and 53% in RPBE; 4, 5, 35 and 24% in ωB97M-V.", "Energies are electronic ones, extrapolated to no smearing, with no zero-point, thermal or entropy terms and no spin–orbit coupling. They hold for this slab and coverage, and the slab's size wasn't varied for this case.", "These are differences between minima. No barrier was calculated, nor any decomposition of the ligands, and each gas is the one written molecule, though some would condense or form larger ones."], "values": [{"quantity": "energy to take up the last ligand from its acid", "definition": "[the starting surface] + HCl → [the surface with 1 Cl on its In atom and 1 F fewer] + HF", "eV": {"r²SCAN+rVV10": -0.39, "HSE06-D3(BJ)": -0.57, "rev-vdW-DF2": -0.37, "RPBE": -0.18, "ωB97M-V": -0.43}, "agreement": "The 4 methods with dispersion agree on the sign, and span 0.20 eV, or 51% of r²SCAN+rVV10's value. RPBE, without dispersion, has the same sign as r²SCAN+rVV10."}, {"quantity": "energy for the atom to leave with its ligands", "definition": "[the surface with 1 Cl on its In atom and 1 F fewer] → [the surface without its In atom and 3 F] + InF₂Cl", "eV": {"r²SCAN+rVV10": 6.39, "HSE06-D3(BJ)": 6.02, "rev-vdW-DF2": 5.28, "RPBE": 3.46, "ωB97M-V": 6.43}, "agreement": "The 4 methods with dispersion agree on the sign, and span 1.15 eV, or 18% of r²SCAN+rVV10's value. RPBE, without dispersion, has the same sign as r²SCAN+rVV10."}, {"quantity": "energy for the atom to leave as its plain halide", "definition": "[the starting surface] → [the surface without its In atom and 3 F] + InF₃", "eV": {"r²SCAN+rVV10": 6.65, "HSE06-D3(BJ)": 6.17, "rev-vdW-DF2": 5.54, "RPBE": 3.88, "ωB97M-V": 6.68}, "agreement": "The 4 methods with dispersion agree on the sign, and span 1.14 eV, or 17% of r²SCAN+rVV10's value. RPBE, without dispersion, has the same sign as r²SCAN+rVV10."}, {"quantity": "energy of the whole removal from this site", "definition": "[the starting surface] + HCl → [the surface without its In atom and 3 F] + InF₂Cl + HF", "eV": {"r²SCAN+rVV10": 6.0, "HSE06-D3(BJ)": 5.44, "rev-vdW-DF2": 4.92, "RPBE": 3.28, "ωB97M-V": 6.01}, "agreement": "The 4 methods with dispersion agree on the sign, and span 1.09 eV, or 18% of r²SCAN+rVV10's value. RPBE, without dispersion, has the same sign as r²SCAN+rVV10."}, {"quantity": "dimerisation energy of the product", "definition": "2 InF₂Cl → (InF₂Cl)₂", "eV": {"r²SCAN+rVV10": -2.18, "HSE06-D3(BJ)": -1.98, "rev-vdW-DF2": -1.8, "RPBE": -1.44, "ωB97M-V": -2.1}, "agreement": "The 4 methods with dispersion agree on the sign, and span 0.38 eV, or 17% of r²SCAN+rVV10's value. RPBE, without dispersion, has the same sign as r²SCAN+rVV10."}, {"quantity": "energy to take up the last ligand from another reagent", "definition": "[the starting surface] + SiCl₄ → [the surface with 1 Cl on its In atom and 1 F fewer] + SiFCl₃", "eV": {"r²SCAN+rVV10": -0.93, "HSE06-D3(BJ)": -1.01, "rev-vdW-DF2": -0.85, "RPBE": -0.64, "ωB97M-V": -0.95}, "agreement": "The 4 methods with dispersion agree on the sign, and span 0.16 eV, or 17% of r²SCAN+rVV10's value. RPBE, without dispersion, has the same sign as r²SCAN+rVV10."}, {"quantity": "energy of the whole removal from this site by that reagent", "definition": "[the starting surface] + SiCl₄ → [the surface without its In atom and 3 F] + InF₂Cl + SiFCl₃", "eV": {"r²SCAN+rVV10": 5.46, "HSE06-D3(BJ)": 5.01, "rev-vdW-DF2": 4.44, "RPBE": 2.82, "ωB97M-V": 5.48}, "agreement": "The 4 methods with dispersion agree on the sign, and span 1.04 eV, or 19% of r²SCAN+rVV10's value. RPBE, without dispersion, has the same sign as r²SCAN+rVV10."}], "states": {"about": "All of these are r²SCAN+rVV10's, unless a key names another method. An atom's number is its place in the cell, and a bonded neighbour is any atom within about 1.3 times the sum of the covalent radii. A slab's gap and edges are those of the whole thin slab at its k-points, surface states and underside included, so they aren't the material's own. Those points omit Γ, so they can overstate even the slab's gap, and serve only to compare states. Where a molecule has no bound empty level, its LUMO is a state of its box. The dipole is the whole cell's, and is positive where its positive end is on top. Numbers differ from state to state. Positions are those of the reacting atom, its ligands and their bonded neighbours, or of the atoms around a vacancy, with the vacuum along +z.", "each": [{"state": "the starting surface", "formula": "In₄₈O₆₆F₁₂", "bonded_neighbours_Å": {"In102": "O85 2.11, O86 2.11, O84 2.11, F122 2.22, F123 2.22, F121 2.22"}, "bonds_that_tie_it_to_the_surface_Å": {"In102": [2.11, 2.11, 2.11, 2.22, 2.22, 2.22]}, "bader_charges_e": {"In102": 2.03}, "gap_eV": {"r²SCAN+rVV10": 1.99, "HSE06-D3(BJ)": 2.96}, "band_edges_from_the_vacuum_eV": {"r²SCAN+rVV10": {"highest_filled": -7.25, "lowest_empty": -5.26}, "HSE06-D3(BJ)": {"highest_filled": -7.94, "lowest_empty": -4.98}}, "dipole_e_Å": 0.04, "positions_Å": "O84 15.99 0.97 12.30; O85 14.33 -1.93 12.30; O86 12.65 0.96 12.30; In102 14.32 0.00 13.16; F121 14.38 1.89 14.32; F122 12.66 -0.89 14.32; F123 15.92 -0.99 14.32"}, {"state": "the surface with 1 Cl on its In atom and 1 F fewer", "formula": "In₄₈O₆₆ClF₁₁", "bonded_neighbours_Å": {"In102": "O84 2.10, O86 2.11, O85 2.11, F121 2.23, F122 2.23, Cl126 2.62"}, "bonds_that_tie_it_to_the_surface_Å": {"In102": [2.1, 2.11, 2.11, 2.23, 2.23]}, "ligands'_bonds_to_metal_atoms_Å": ["Cl: Cl126–In101 2.84, Cl126–In102 2.62, Cl126–In111 2.63"], "rise_from_its_starting_place_Å": 0.01, "bader_charges_e": {"In102": 1.97, "Cl126": -0.62}, "gap_eV": {"r²SCAN+rVV10": 2.02, "HSE06-D3(BJ)": 2.98}, "band_edges_from_the_vacuum_eV": {"r²SCAN+rVV10": {"highest_filled": -7.27, "lowest_empty": -5.25}, "HSE06-D3(BJ)": {"highest_filled": -7.96, "lowest_empty": -4.98}}, "dipole_e_Å": 0.03, "positions_Å": "O84 15.99 0.98 12.29; O85 14.31 -1.91 12.32; O86 12.65 0.94 12.33; In101 12.52 -3.05 13.10; In102 14.35 0.02 13.18; In111 10.80 0.20 13.47; F121 14.40 1.93 14.33; F122 15.99 -0.98 14.31; Cl126 12.67 -0.91 14.95"}, {"state": "HCl", "formula": "HCl", "bonded_neighbours_Å": {"H1": "Cl2 1.28"}, "bader_charges_e": {"H1": 0.29, "Cl2": -0.29}}, {"state": "HF", "formula": "HF", "bonded_neighbours_Å": {"H1": "F2 0.92"}, "bader_charges_e": {"H1": 0.72, "F2": -0.72}}, {"state": "the surface without its In atom and 3 F", "formula": "In₄₇O₆₆F₉", "other_starts_relaxed_by_dft_lie_higher_by_eV": [0.38, 0.4, 0.47], "bonded_neighbours_Å": {"O86": "In110 2.06, In61 2.08, In100 2.13", "O85": "In109 2.06, In59 2.08, In101 2.13", "O84": "In108 2.06, In60 2.08, In99 2.13", "F120": "In110 2.12, In101 2.21", "F121": "In109 2.12, In99 2.21", "In110": "O86 2.06, O92 2.15, O89 2.15, O117 2.16, F120 2.12", "In109": "O85 2.06, O91 2.15, O88 2.15, O119 2.16, F121 2.12", "In108": "O84 2.06, O90 2.15, O87 2.15, O118 2.16, F122 2.12"}, "gap_eV": {"r²SCAN+rVV10": 1.71, "HSE06-D3(BJ)": 2.71}, "dipole_e_Å": 0.43, "positions_Å": "O84 16.06 0.93 12.23; O85 14.26 -1.97 12.23; O86 12.65 1.04 12.23; In108 16.14 2.71 13.27; In109 15.75 -2.93 13.27; In110 11.07 0.22 13.27; F120 12.13 -1.15 14.48; F121 16.41 -1.32 14.48"}, {"state": "InF₂Cl", "formula": "InClF₂", "bonded_neighbours_Å": {"In1": "F2 1.93, F3 1.93, Cl4 2.28"}, "bader_charges_e": {"In1": 1.9, "F2": -0.69, "F3": -0.69, "Cl4": -0.52}, "homo_lumo_gap_eV": {"r²SCAN+rVV10": 4.89, "HSE06-D3(BJ)": 5.88}, "positions_Å": "In1 8.18 8.39 8.23; F2 8.56 9.70 9.58; F3 8.50 8.99 6.42; Cl4 7.43 6.29 8.72"}, {"state": "InF₃", "formula": "InF₃", "bonded_neighbours_Å": {"In1": "F4 1.92, F3 1.92, F2 1.92"}, "bader_charges_e": {"In1": 2.05, "F4": -0.68}}, {"state": "(InF₂Cl)₂", "formula": "In₂Cl₂F₄", "bonded_neighbours_Å": {"In1": "F3 1.92, F2 2.10, F7 2.10, Cl4 2.28", "In5": "F6 1.92, F2 2.10, F7 2.10, Cl8 2.28"}, "bader_charges_e": {"In1": 1.95, "In5": 1.95, "F7": -0.74, "Cl8": -0.52}}, {"state": "SiCl₄", "formula": "SiCl₄", "bonded_neighbours_Å": {"Si1": "Cl3 2.02, Cl2 2.02, Cl5 2.02, Cl4 2.02"}, "bader_charges_e": {"Si1": 3.03, "Cl5": -0.76}}, {"state": "SiFCl₃", "formula": "SiCl₃F", "bonded_neighbours_Å": {"Si1": "F2 1.57, Cl3 2.01, Cl4 2.01, Cl5 2.01"}, "bader_charges_e": {"Si1": 3.14, "F2": -0.86, "Cl5": -0.76}}]}, "run_times": ["r²SCAN+rVV10 relaxation in our DFT code, with the learned potential PET-MAD choosing the steps, 10 runs (122 to 126 atoms): 87 to 196 s each on 16 vCPUs (AMD EPYC).", "r²SCAN+rVV10 single point in our DFT code, with a search for lower electronic states, 10 runs (122 to 126 atoms): 194 to 323 s each on 16 vCPUs (AMD EPYC).", "search for low forms with the learned potential PET-MAD and D3(BJ), 5 runs (122 to 126 atoms): 1,019 to 3,901 s each on 16 vCPUs (AMD EPYC, Intel Xeon).", "search for low forms with the learned potential PET-MAD and D3(BJ) (126 atoms): 1,986 s on 32 vCPUs (AMD EPYC).", "rev-vdW-DF2 single point in our DFT code, with a search for lower electronic states, 4 runs (122 to 126 atoms): 163 to 227 s each on 16 vCPUs (AMD EPYC).", "RPBE single point in our DFT code, with a search for lower electronic states, 4 runs (122 to 126 atoms): 143 to 217 s each on 16 vCPUs (AMD EPYC).", "HSE06-D3(BJ) single point in our DFT code, with a search for lower electronic states, 2 runs (122 to 126 atoms): 30 to 31 s each on one H200.", "ωB97M-V single point in our DFT code, with a search for lower electronic states, 3 runs (122 to 126 atoms): 99 to 112 s each on one H200.", "HSE06-D3(BJ) single point in our DFT code, with a search for lower electronic states, 2 runs (122 to 126 atoms): 34 to 37 s each on one H100.", "search for a molecule's low forms with the learned potential OrbMol-v2, 7 runs (2 to 7 atoms): 9 to 27 s each on 8 vCPUs (AMD EPYC).", "r²SCAN+rVV10 relaxation of a molecule in our DFT code, with the learned potential OrbMol-v2 choosing the steps, 7 runs (2 to 8 atoms): 12 to 20 s each on 16 vCPUs (AMD EPYC).", "r²SCAN+rVV10 single point of a molecule in our DFT code, with a search for lower electronic states, 6 runs (2 to 5 atoms): 31 to 37 s each on 8 vCPUs (AMD EPYC).", "rev-vdW-DF2 single point of a molecule in our DFT code, with a search for lower electronic states, 6 runs (2 to 5 atoms): 18 to 26 s each on 8 vCPUs (AMD EPYC).", "RPBE single point of a molecule in our DFT code, with a search for lower electronic states, 6 runs (2 to 5 atoms): 9 to 12 s each on 8 vCPUs (AMD EPYC).", "HSE06-D3(BJ) single point of a molecule in our DFT code, with a search for lower electronic states, 6 runs (2 to 5 atoms): 17 to 30 s each on 8 vCPUs (AMD EPYC).", "ωB97M-V single point of a molecule in our DFT code, with a search for lower electronic states, 6 runs (2 to 5 atoms): 58 to 99 s each on 8 vCPUs (AMD EPYC).", "ωB97M-V single point in our DFT code, with a search for lower electronic states (122 atoms): 114 s on one H100.", "r²SCAN+rVV10 single point of a molecule in our DFT code, with a search for lower electronic states (8 atoms): 25 s on 16 vCPUs (AMD EPYC).", "rev-vdW-DF2 single point of a molecule in our DFT code, with a search for lower electronic states (8 atoms): 18 s on 16 vCPUs (AMD EPYC).", "RPBE single point of a molecule in our DFT code, with a search for lower electronic states (8 atoms): 10 s on 16 vCPUs (AMD EPYC).", "HSE06-D3(BJ) single point of a molecule in our DFT code, with a search for lower electronic states (8 atoms): 11 s on one H100.", "ωB97M-V single point of a molecule in our DFT code, with a search for lower electronic states (8 atoms): 17 s on one H200."]}